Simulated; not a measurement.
{"material": "amorphous Sb₃₀Se₇₀", "family": "infrared chalcogenide glasses", "design": {"base": "Se", "second": "Sb", "second_percent": 30, "third": null, "third_percent": 0, "fourth": null, "fourth_percent": 0}, "nominal_atomic_percent": {"Sb": 30.0, "Se": 70.0}, "method": "One cell of this glass, which learned potentials quenched from the melt and DFT then relaxed. One cell's values scatter about the glass's. The melts were cooled under a load, which was chosen to bring six trial glasses near their measured densities. So fast a quench leaves more disorder than a real glass has, and the composition may really crystallise or unmix. VASP then calculated the cells in r²SCAN+rVV10 at one k-point, without spin. A cell counts as relaxed if no force is over 0.15 eV/Å. A learned potential proposes how the ions follow a strain or a field, and directions in which it slides are pinned. That can leave one cell's modulus a fifth too high. The moduli are Voigt's averages, an upper bound. Neighbours are counted within 0.4 Å of the sum of their covalent radii but not across four-membered rings, and their means are over the atoms. The mean bond length averages each kind of bond's median. The formation energy is from the elements' crystals and molecules, whose runs had their own cutoff and k-meshes, with no correction. The electrons' responses are plain r²SCAN's. The spectrum is of independent electrons on a finer mesh, with the empty bands raised by HSE06's shift. Tauc's line is fitted where α is 100,000 to 400,000 per cm. The index is at 1550 nm, from that spectrum alone. The index leaves out the defects' absorption, below the Tauc gap or under 0.25 eV in r²SCAN. A nearly gapless cell's index can be a fifth from the others'.", "check_against_measurements": {"summary": "Against measurements on chalcogenide films and glasses, this method's mean error, and its root-mean-square error in a change, were: density 3% low and 4% (32 cases, and 1 with no value); Young's modulus 14% low and 20% (32 cases); index 7% high and 11% (18 cases); dielectric constant κ 4% high and 24% (8 cases, and 2 with no value); Tauc gap 22% low and 29% (27 cases). Over amorphous materials of all sorts, they were 1% high and 2% for 50 bond lengths, and 1% high and 13% for 53 coordination numbers. Between like materials the Tauc gap did no better than predicting no change. There were too few cases to judge dielectric constant κ. No formation energy or thermal conductivity was compared.", "properties": {"density": {"bar": "met", "least_change_taken_as_resolved": "10%"}, "Young's modulus": {"bar": "missed, with an error in a change of 20%, against a bar of 13% and 44% for predicting no change", "least_change_taken_as_resolved": "22%"}, "refractive index": {"bar": "missed, with an error in a change of 11%, against a bar of 3.5% and 22% for predicting no change", "least_change_taken_as_resolved": "13%"}, "mean bond length": {"bar": "missed, with an error in a change of 2.7% among films, against a bar of 2% and 22% for predicting no change", "least_change_taken_as_resolved": "4%"}, "mean coordination number": {"bar": "missed, with an error in a change of 13% (15% among films), against a bar of 10% and 69% for predicting no change", "least_change_taken_as_resolved": "17%"}}, "failed": {"Tauc gap, between like materials": "an error in a change of 29%, against a bar of 9% and 24% for predicting no change"}}, "atoms_in_the_cell": {"Sb": 30, "Se": 70}, "density_g_per_cm3": 5.102, "youngs_modulus_gpa": 19.335, "mean_bond_length_angstrom": 2.632, "formation_energy_ev_per_atom": -0.106, "bulk_modulus_gpa": 16.512, "shear_modulus_gpa": 7.409, "failures": [], "structure_from_the_learned_potential": {"cubic_cell_side_angstrom": 14.243, "positions_angstrom": {"Sb": [[12.008, 1.468, 3.965], [12.073, 4.18, 6.665], [5.927, 9.135, 6.687], [8.755, 1.628, 6.747], [1.371, 10.556, 12.103], [9.664, 4.673, 9.578], [2.435, 0.126, 10.014], [7.135, 6.92, 3.635], [9.565, 8.768, 6.126], [9.48, 9.139, 1.81], [8.392, 6.775, 12.895], [3.278, 12.701, 0.193], [0.494, 1.082, 6.686], [1.283, 6.834, 1.313], [9.341, 2.584, 12.644], [11.121, 12.481, 4.154], [6.75, 11.327, 12.201], [0.647, 3.971, 4.053], [0.811, 4.657, 12.139], [5.851, 1.424, 12.545], [9.111, 0.285, 1.599], [4.112, 4.139, 2.26], [11.456, 1.286, 9.749], [14.094, 11.795, 8.364], [9.941, 10.899, 9.713], [12.671, 7.721, 12.852], [3.234, 12.503, 6.376], [11.579, 13.287, 13.202], [6.331, 13.679, 5.002], [3.179, 6.805, 4.856]], "Se": [[2.506, 6.562, 7.502], [14.089, 6.697, 10.854], [5.509, 10.169, 10.155], [3.389, 4.007, 4.766], [1.621, 4.181, 1.281], [11.883, 0.499, 1.424], [8.041, 12.575, 10.253], [5.777, 12.27, 7.164], [0.524, 6.844, 3.916], [12.323, 3.78, 9.411], [13.191, 5.928, 0.401], [6.939, 9.493, 1.041], [10.553, 4.874, 12.159], [6.859, 4.467, 12.391], [6.996, 4.196, 3.594], [1.745, 11.695, 2.173], [9.672, 3.114, 1.171], [1.857, 3.552, 9.898], [9.677, 6.713, 0.895], [9.29, 1.701, 4.128], [11.656, 7.335, 7.408], [3.149, 0.741, 7.461], [11.95, 10.032, 4.747], [10.883, 12.678, 7.973], [0.226, 9.234, 7.573], [6.164, 7.624, 14.128], [3.595, 10.239, 13.417], [9.175, 9.434, 12.219], [7.398, 3.707, 1.342], [11.945, 1.613, 12.377], [3.217, 9.911, 2.473], [10.696, 7.219, 9.495], [2.523, 8.826, 7.974], [9.326, 12.312, 6.26], [5.224, 1.976, 9.99], [3.056, 1.14, 1.05], [0.552, 4.038, 6.738], [14.162, 0.352, 9.404], [12.009, 11.827, 11.012], [5.831, 6.487, 5.87], [8.985, 13.688, 13.288], [4.171, 4.055, 9.806], [4.876, 13.293, 11.957], [12.564, 11.9, 1.856], [6.247, 0.541, 1.49], [2.368, 11.789, 9.282], [8.864, 1.99, 9.948], [5.833, 12.494, 1.337], [9.607, 6.724, 4.555], [6.212, 1.739, 6.234], [12.156, 4.063, 3.679], [10.565, 10.266, 13.912], [0.163, 12.738, 5.935], [7.341, 9.754, 4.638], [3.88, 13.803, 4.18], [5.158, 7.896, 10.502], [3.418, 2.16, 13.236], [7.946, 8.355, 8.173], [7.084, 5.285, 10.199], [12.82, 9.599, 2.577], [0.718, 1.242, 3.952], [1.04, 13.026, 12.855], [0.048, 9.366, 14.076], [2.829, 7.532, 10.965], [4.243, 6.765, 2.288], [2.909, 6.048, 12.875], [8.915, 12.12, 2.798], [9.051, 4.232, 6.862], [3.329, 9.688, 4.83], [11.9, 1.494, 6.705]]}}, "structure_relaxed_by_dft": {"cubic_cell_side_angstrom": 14.403, "positions_angstrom": {"Sb": [[12.215, 1.679, 3.961], [12.312, 4.213, 6.644], [5.999, 9.583, 6.664], [8.777, 1.51, 6.822], [1.287, 10.597, 12.218], [9.728, 4.451, 9.619], [2.429, 0.098, 10.274], [7.365, 6.944, 3.627], [9.603, 9.001, 6.179], [9.393, 9.258, 1.734], [8.499, 6.832, 12.941], [3.276, 12.807, 0.109], [0.585, 1.101, 6.839], [1.275, 6.936, 1.266], [9.664, 2.712, 13.105], [11.265, 12.587, 4.148], [7.003, 11.492, 12.432], [0.737, 4.173, 4.081], [0.846, 4.758, 12.233], [5.831, 1.466, 12.71], [8.984, 0.23, 1.651], [4.229, 4.233, 2.185], [11.496, 1.105, 10.101], [14.325, 11.928, 8.615], [10.018, 11.227, 9.856], [12.768, 7.702, 12.989], [3.249, 12.652, 6.56], [11.463, 13.273, 13.57], [6.251, 13.702, 4.794], [3.414, 6.978, 4.772]], "Se": [[2.79, 6.833, 7.436], [14.198, 6.766, 10.969], [5.864, 10.138, 10.379], [3.451, 4.058, 4.69], [1.791, 4.314, 1.202], [12.099, 0.222, 1.78], [7.934, 12.73, 10.252], [5.904, 12.435, 7.163], [0.66, 6.973, 3.904], [12.298, 3.561, 9.474], [13.355, 5.97, 0.431], [6.86, 9.533, 0.809], [10.671, 4.937, 12.191], [6.988, 4.605, 12.452], [7.337, 4.268, 3.631], [1.695, 11.747, 2.037], [10.186, 3.545, 1.209], [1.882, 3.685, 9.984], [9.823, 6.918, 0.783], [9.519, 1.513, 4.302], [11.698, 7.977, 7.677], [3.286, 0.625, 7.739], [11.967, 10.045, 4.818], [11.037, 12.827, 7.967], [0.306, 9.359, 7.909], [6.203, 7.549, 14.189], [3.562, 10.366, 13.429], [9.246, 9.735, 12.336], [7.776, 3.667, 1.417], [12.065, 1.522, 12.708], [3.08, 9.912, 2.319], [10.581, 7.126, 9.48], [2.66, 9.046, 7.957], [9.481, 11.921, 6.445], [5.215, 2.061, 10.171], [2.997, 1.021, 0.93], [0.54, 4.244, 6.744], [14.328, 0.416, 9.521], [12.035, 12.253, 11.259], [5.973, 6.712, 5.812], [8.922, 13.82, 13.481], [4.181, 4.146, 9.911], [4.881, 13.491, 12.204], [12.825, 11.921, 2.1], [6.237, 0.317, 1.624], [2.417, 11.934, 9.538], [8.98, 1.97, 10.272], [5.694, 12.451, 1.388], [9.725, 6.81, 4.814], [6.334, 1.655, 5.95], [12.182, 4.261, 3.825], [10.645, 10.419, 14.085], [0.251, 12.897, 6.18], [7.558, 10.011, 4.664], [3.712, 13.946, 4.312], [5.226, 7.885, 10.65], [3.389, 2.173, 13.352], [7.974, 8.873, 8.267], [7.261, 5.366, 10.255], [12.73, 9.51, 2.648], [0.449, 1.24, 3.981], [1.033, 13.087, 12.984], [14.296, 9.453, 14.199], [2.895, 7.593, 11.024], [4.469, 6.85, 2.25], [2.927, 6.159, 12.981], [9.025, 12.314, 2.801], [9.064, 4.111, 7.042], [3.556, 9.771, 4.671], [12.153, 1.558, 6.653]]}}, "run_times": ["melt and quench on a learned NEP in LAMMPS, and an anneal on PET-MAD-S 1.6, 6 runs (100 atoms): 707 to 848 s each on 4 vCPUs (AMD EPYC, Intel Xeon).", "r²SCAN+rVV10 relaxation in VASP, 6 runs (100 atoms): 693 to 2,544 s each on 16 vCPUs (AMD EPYC, Intel Xeon).", "r²SCAN response to a field in VASP, 3 runs (100 atoms): 3,436 to 5,437 s each on 16 vCPUs (AMD EPYC).", "r²SCAN+rVV10 force constants in VASP, 3 runs (100 atoms): 530 to 860 s each on 16 vCPUs (AMD EPYC, Intel Xeon).", "r²SCAN+rVV10 elastic constants in VASP, 6 runs (100 atoms): 802 to 1,567 s each on 16 vCPUs (AMD EPYC, Intel Xeon).", "HSE06 levels in VASP, 4 runs (100 atoms): 181 to 272 s each on 16 vCPUs (AMD EPYC, Intel Xeon).", "r²SCAN optical spectrum in VASP, 4 runs (100 atoms): 409 to 698 s each on 16 vCPUs (AMD EPYC, Intel Xeon).", "r²SCAN response to a field in VASP, with no result: 68 s on 16 vCPUs (Intel Xeon)."]}